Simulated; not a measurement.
{"formula": "Pt2GaSn", "space_group": "P2_1/m", "property": "optical response and colour of a metal", "method": {"name": "r²SCAN", "program": "dft", "known_error": "In our tests on 21 metals, its reflectance near 633 nm missed the measured one by 4 percentage points in the median, but by 19 to 28 in copper, TiN and AuAl₂, and in an earlier test by 38 in VN."}, "notes": ["The spectrum is that of independent particles, without local fields or spin–orbit coupling. The free electrons' damping isn't calculated, but taken as 0.1 eV. The transitions between bands are smeared by 0.1 eV, and their lifetimes, which would smooth peaks and dips, are left out.", "A reflectance is a flat surface's at normal incidence, and the colour is that of its mirror reflection in daylight. They and ε are means over polarisations. The film is free-standing and has that mean ε, and the sunlight is AM1.5G. The sphere is far smaller than the wavelength, and a value for a range is a mean over photon energy.", "The lowest plasmon is taken as the first energy at which ε₁ rises through zero with an ε₂ under 2, or under 5 if that zero is sharp. The strongest peak of energy loss can lie far higher. Over 8 eV ε₁ often grazes zero, so the plasmon can be many eV wide, and another zero could have counted. Its energy hasn't been tested against measurement."], "structure": {"cell": {"a": 4.042, "b": 5.49, "c": 6.61, "beta": 96.42}, "sites": [["Pt", "4f", 0.2052, 0.0014, 0.2214], ["Ga", "2e", 0.6793, 0.25, 0.0928], ["Sn", "2e", 0.2605, 0.25, 0.5855]], "relaxed_in": "r²SCAN", "starting_structure": "a calculated one from the Alexandria database"}, "values": {"unscreened_plasma_energy_of_free_electrons_eV": 6.65, "least_unscreened_plasma_energy_over_polarisations_eV": 5.43, "polarisation_of_plasmon_and_onset": "in the direction in which the crystal conducts best", "lowest_plasmon_eV": 14.54, "interband_onset_eV": null, "reflectance_percent": {"450 nm": 49, "550 nm": 53, "633 nm": 56, "650 nm": 56}, "permittivity_at_633_nm": {"ε1": -6.0, "ε2": 12}, "interband_ε2": {"0.5 eV": 44, "0.75 eV": 26, "1 eV": 20, "1.25 eV": 19, "1.5 eV": 15, "2 eV": 12, "3 eV": 11, "5 eV": 9.7}, "plasmonic_quality_−ε1/ε2_at_633_nm": 0.49, "colour_CIELAB": {"L*": 78, "a*": 2, "b*": 4, "C*": 5}, "sunlight_absorbed_by_an_opaque_piece_percent": 36, "daylight_through_a_10_nm_film_percent": 36, "width_of_hyperbolic_range_eV": 0.0, "absorption_of_a_small_sphere_in_water_um2_per_um3": {"400 to 700 nm": 17, "700 to 1350 nm": 7.1}, "mean_interband_ε2_from_800_to_2500_nm": 23}, "ground_state": {"method": "r²SCAN", "program": "dft", "energy_above_hull_meV_per_atom": 9, "magnetic_order": "none"}, "notes_on_the_results": {"notes": ["The free electrons' plasma energy is 6.65 eV (7.8 at 20° from a, 6.5 at 26° from c and 5.4 along b). The plasmon is given for light polarised in the direction in which the crystal conducts best. With the transitions between bands, the lowest plasmon lies at 14.54 eV, where that polarisation's ε₁ rises through zero and ε₂, with the free electrons' part, is 1.6.", "For light polarised in the direction in which the crystal conducts best, the ε₂ of the transitions between bands is already over 1 at 0.3 eV, the lowest energy that is looked at, so no onset is given. A clear window, in which it stays under 1 just above the plasmon, is looked for only where the plasmon lies under 5 eV.", "At 633 nm, by axis, ε is −16 + 9.6i at 15° from a, −6.6 + 21i at 22° from c and 4.7 + 6.3i along b. Depending on the polarisation, the reflectance runs from 28 to 79%, a contrast of 51 points.", "Between 0.5 and 5 eV, a small sphere of it in water absorbs with its most prominent peak at 1.58 eV, where its cross-section for each volume is 13 μm² per μm³ and ε is −2.4 + 5.7i for the polarisation that absorbs most. By 5 eV that cross-section has risen further, to 57. The sphere's plasmon needs ε₁ near −3.5 and a small ε₂.", "From 1.68 eV to 4.99 eV, ε₁ is negative for one polarisation and positive for another. But to count as hyperbolic it has to be larger in size than ε₂ in both, and no such range is 0.05 eV wide. Within that stretch it comes nearest at 2.20 eV, where ε is −9.6 + 10i perpendicular to the bc plane and 6.8 + 7.4i along b."]}, "run_times": {"this_property": ["r²SCAN single point with independent-particle optics (8 atoms, 400 k-points, 63 empty bands, k·p interpolation between the k-points): 90 min on 4 vCPUs (AMD EPYC)."]}}